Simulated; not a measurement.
{"formula": "MgBr2", "space_group": "P-3m1", "property": "refractive index and optical absorption", "method": {"name": "r²SCAN+rVV10 by independent particles, moved to HSE06's gap, without excitons, local fields, phonons or spin–orbit coupling", "program": "dft", "known_error": "In our tests on 54 crystals with direct gaps over 1.2 eV, it missed the refractive index measured below the gap by 3% on average, while Abbe numbers were about a quarter too high, and absorption near the edge was often only half the measured."}, "notes": ["Local fields would lower the index and the absorption most for light polarised perpendicular to its layers. In our tests on four layered semiconductors, that index less the one within the layers was 0.2 to 0.6 too high, so a large birefringence may be half the real one, and a small one many times too small or of the wrong sign.", "The onsets rest on HSE06's gap, which is too narrow in such halides, and leave out excitons, which lower a real edge and so take back part of that error. In our tests on five, that gap lay from 1.5 eV under the measured edge of absorption to 0.3 above it.", "The remaining notes are on the crystal's structure and ground state.", "The gap of a halide in r²SCAN+rVV10 is typically 25 to 35% too narrow, by our tests."], "caution": "Some of these results are doubtful; see the notes after them.", "structure": {"cell": {"a": 3.828, "c": 6.262}, "sites": [["Mg", "1a", 0, 0, 0], ["Br", "2d", "1/3", "2/3", 0.2395]], "relaxed_in": "r²SCAN+rVV10", "starting_structure": "a calculated one from the Materials Project"}, "values": {"refractive_index_at_long_wavelengths": 1.84, "electronic_permittivity": 3.4, "refractive_index_at_589_nm": 1.88, "refractive_index_at_589_nm_by_polarisation": {"across c": 1.88, "along c": 1.86}, "birefringence_at_long_wavelengths": 0.025, "birefringence_at_589_nm": 0.028, "abbe_number": 38, "onset_of_direct_absorption_at_1_per_μm_eV": 5.7, "onset_above_band_gap_eV": 0.12, "onset_of_direct_absorption_at_10_per_μm_eV": 6.53, "direct_absorption_at_589_nm_per_μm": 0, "efficiency_of_an_ideal_solar_cell_0.5_μm_thick_by_direct_absorption_percent": 0.0}, "ground_state": {"method": "r²SCAN+rVV10", "program": "dft", "energy_above_hull_meV_per_atom": 0, "magnetic_order": "none"}, "notes_on_the_results": {"notes": ["Every transition is moved up by 0.46 eV, which makes the least direct gap 5.58 eV, as in HSE06. That is also its band gap.", "The transition across r²SCAN+rVV10's least direct gap, at Γ, is allowed: its Kane energy 2|p|²/m is 3.77 eV, as a mean over polarisations (0.00 across c and 11 along c).", "Some polarisation reaches 1 per μm at 5.59 eV, and at 5.77 eV all of them do, a spread of 0.17 eV. By axis, it is first reached at 5.77 eV across c and 5.59 eV along c.", "Up to 13 eV, the mean ε₂, smoothed, has peaks of 8.1 at 8.3 eV and 7.1 at 10.9 eV.", "Spin–orbit coupling, which is left out, narrows the least direct gap by 0.15 eV, and may move the onsets by as much."]}, "run_times": {"this_property": ["HSE06 single point with band energies (3 atoms, 75 k-points, bands at 1 k-point): 7 s on 16 vCPUs (Intel Xeon).", "r²SCAN+rVV10 single point with independent-particle optics, 2 runs (3 atoms, 243 k-points): 8 s (1 k-point for the optics, 9 empty bands) and 29 s (16 empty bands) on 4 vCPUs (AMD EPYC).", "Together these used 4.3 vCPU-minutes."]}}